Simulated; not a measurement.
{"subject": "A step of wet etching: the Ge–Si bond of Ge(SiH₃)₃–SiH₃, attacked in water by H₂O₂ with HCl, as an oxidant, with 3 further water molecules", "context": "The cluster is a free molecule that stands for one site of SiGe, with no lattice to hold it. The etchant is met in the SC-2 clean. Clusters and etchants are crossed systematically, so this needn't be a workable etch, and one step's rate isn't a film's etch rate.", "cluster_smiles": "[SiH3][Ge:1]([SiH3])([SiH3])[SiH3:2]", "etchant_smiles": "[OH:3][OH:4].Cl", "numbered_atoms": "1 is the centre, 2 leaves it, and 3 or an atom like it attacks, and parts from 4. Protons on N, O, S and halogens are free to move, so the names are of the starting forms.", "total_charge": 0, "method": {"search": "A learned potential (OrbMol-v2), with a correction for the solvent that we fitted to DFT, searched at random for the complexes, intermediates and saddles, with protons passing directly or by way of the other molecules. It kept only paths on which the named etchant breaks the named bond, though a water may bind the centre too, and which leave the cluster's other bonds whole. So an attack by another of the molecules, on another bond or on a capping group may be faster. Most of that search ran on a quicker network that we taught to copy the potential, which then refined the lowest. A further search sought only a 1,2-shift, in which the oxidant's O binds one end of the bond, and the other end moves on to it as the oxidant splits. All structures are closed shells, so no path by way of radicals, or of the solid's own electrons and holes, was searched.", "structures_and_vibrations": "B3LYP-D4 in PySCF, in a C-PCM continuum of water with SMD's radii (but at least 2 Å for metals), then converged the lowest candidates, followed each saddle downhill to both its ends by relaxations in short steps, and gave the vibrations, by differences of its forces. Its basis is def2-SVP on H to F, and def2-TZVP on heavier atoms without the main groups' f functions, with diffuse functions on N, chalcogens and halogens. Every structure, vibration and energy here is from DFT or beyond. ", "energies": "Final energies are single points by PySCF, in the def2-TZVPD basis with density fitting, in SMD's continuum of water at 25 °C, with SMD18's radii for Br and I and at least 2 Å for each metal. Elements past Kr have def2's scalar-relativistic core potentials, and there is no other relativity, no spin–orbit coupling and no counterpoise correction. The second continuum is C-PCM, with 1.2 times the van der Waals radii (1.32 Å for H, and at least 2.4 Å for metals) and no surface tensions. The values in a vacuum are on the same structures. There most ions with two or more negative charges don't bind their last electrons, which only the basis holds in. CCSD(T) is a composite estimate of its basis limit in a vacuum, with ωB97M-V's solvation energy added: Hartree–Fock in quadruple zeta, MP2's correlation extrapolated from triple and quadruple zeta (both by PySCF), and Psi4's DLPNO-CCSD(T) less its local MP2 in triple zeta, with its normal cut-offs, but for a tight one on pairs and looser ones on triples. The bases are jun-cc-pV(n+d)Z for H, B to F and Al to Cl, cc-pwCVnZ for the d block, and aug-cc-pwCVnZ less its highest diffuse shell for the heavier p block, with core potentials from Cu on. The d block's outer cores and the heavier p block's d shells are correlated, and other cores are frozen. On 14 small reactions of ours, the local approximation was 0.014 eV (0.6% of their mean size) from canonical CCSD(T) on average, and at most 0.04 eV (3%), and bound every complex a little too weakly.", "charges_and_bond_orders": "Charges, Wiberg's bond orders (both in intrinsic atomic orbitals) and frontier levels are ωB97M-V's in SMD. Atoms are numbered by their lines in that point's own structure, and angles are in degrees.", "free_energies": "A free energy adds to each method's energy the zero-point and thermal terms of a rigid rotor and harmonic oscillator, with Grimme's free-rotor entropy for soft modes, at 1 mol/L. Each state is the lowest arrangement that was found for it, with no symmetry number or entropy of conformers, so values are for one bond. Changes of conformer and of hydrogen bonds, the moves of protons away from an intermediate's centre or within the reactants' and products' complexes, and a metal's uptake of water are all taken to be fast.", "barriers_and_rates": "The barrier is the largest rise in free energy along the path, from the separate reactants, their complex, or any intermediate that is reached before that rise's top. B3LYP-D4, with estimated thermal terms, judges which minima off the path are so reached. But where such a minimum seemed deep enough to raise the barrier, and its way in lay within about 30 kJ/mol of that top, ωB97M-V at 25 °C settles it for all methods. Every method's barrier is along the path that is lowest by ωB97M-V, which needn't be its own lowest. Rates are Eyring's, with no tunnelling or recrossing. The continuum is that of pure water at 25 °C at every temperature, which is a rough stand-in for a hot or concentrated bath, and its own entropy is counted in the energy. Bringing molecules together costs a gas's entropy here, so a barrier from the separate reactants probably grows too fast with temperature, by roughly 15 kJ/mol in 100 K, and these rates give no reliable activation energy."}, "known_errors": "These calculations missed their check against measurements, in every method. On 31 measured rates of molecules in water, ωB97M-V's barriers are 13 kJ/mol (17%) off on average, which is over a hundredfold in rate. It orders 49 of 53 clearly different pairs of molecules' rates rightly, but its differences are about as far off as the measured ones are large. Against 19 etch rates of Si, Ge and their compounds, each taken as one site's barrier, it's 27 kJ/mol (30%) off, and orders only 16 of 21 clear pairs rightly, so it doesn't predict selectivities. Its 22 activation energies are 30 kJ/mol (51%) too low on average. No molecule tested an oxidation, fluoride's attack on Si, or any bond of Si or Ge but Si–O, and nothing tested HfO₂, ZrO₂, a low-k film or any III–V compound but AlN. For bonds of Ge, ωB97M-V rightly makes SiGe slower than Si in TMAH, but with a barrier 40 kJ/mol (46%) too high. That of Ge in H₂O₂ is 57 (83%) too high, which wrongly makes it slower than Si there, though it really etches far faster. In our oxidations by peroxides, ωB97M-V is on average 14 kJ/mol (about 12% of the barrier) above CCSD(T) at 100 highest saddles whose O–O is over 1.7 Å, by up to 49, but on average level with it at 292 shorter ones. So a barrier with a long O–O is probably too high, and its choice between two mechanisms with unlike O–O lengths is unreliable. The products' complex is the lowest oxidised form that was found, which may lie further steps beyond the last saddle. In our own tests, three new searches in place of the one, with an earlier and less thorough way of following them up, moved 102 barriers by 4 kJ/mol (6%) on average, 13 of them by over 10, and by at most 26. Converging and vibrating the structures again in a triple-zeta basis on every atom moved 21 smaller cases' barriers by 1.2 kJ/mol (1.4%) on average, and by at most 4. The forces leave out the grid's response. Adding it, on a finer grid, moved 34 structures' free energies by 0.3 kJ/mol on average (0.4% of a typical barrier), and by at most 3.", "separate_reactants": {"about": "The zero of every level is the cluster alone at 1 mol/L, and the etchant together with its waters at 1 mol/L, each in the continuum. That leaves out the coming together of Cl⁻, H₃O⁺ and H₂O₂ from a dilute bath, whose free energy is +42 kJ/mol by ωB97M-V at 1 mol/L, from three waters round each.", "cluster": {"centre": "Ge2", "centre's_charge": -0.31, "centre's_neighbours": [{"atoms": "Ge2–Si5", "group": "SiH₃, which leaves", "length_ang": 2.39, "bond_order": 0.98, "charge": 0.46}, {"atoms": "Ge2–Si1", "group": "SiH₃", "length_ang": 2.391, "bond_order": 0.98, "charge": 0.46, "angle_from_the_leaving_atom": 109}, {"atoms": "Ge2–Si3", "group": "SiH₃", "length_ang": 2.39, "bond_order": 0.98, "charge": 0.46, "angle_from_the_leaving_atom": 110}, {"atoms": "Ge2–Si4", "group": "SiH₃", "length_ang": 2.39, "bond_order": 0.98, "charge": 0.46, "angle_from_the_leaving_atom": 110}], "highest_filled_eV": -9.599, "lowest_empty_eV": 0.896}, "etchant_with_its_waters": {"molecules": "H₂O₂ + Cl⁻ + H₃O⁺ + 2 H₂O", "highest_filled_eV": -9.955}}, "mechanism": "oxidation in one step", "lowest_path_found": [{"point": "the reactants' complex", "molecules": "GeSi₄H₁₂ + H₂O₂ + Cl⁻ + H₃O⁺ + 2 H₂O", "free_energy_at_25_C_kJ_per_mol": {"ωB97M-V": 32.0, "PBE0-D3(BJ)": 33.3, "r²SCAN-D4": 33.8, "LC-ωPBE-D3(BJ)": 32.4, "ωB97M-V in C-PCM": 38.2}, "energy_without_thermal_terms_by_ωB97M-V_kJ_per_mol": -20.5, "centre": "Ge2", "centre's_charge": -0.31, "centre's_neighbours": [{"atoms": "Ge2–Si5", "group": "SiH₃, which leaves", "length_ang": 2.389, "bond_order": 0.99, "charge": 0.46}, {"atoms": "Ge2–Si1", "group": "SiH₃", "length_ang": 2.398, "bond_order": 0.98, "charge": 0.46, "angle_from_the_leaving_atom": 111}, {"atoms": "Ge2–Si3", "group": "SiH₃", "length_ang": 2.393, "bond_order": 0.98, "charge": 0.46, "angle_from_the_leaving_atom": 108}, {"atoms": "Ge2–Si4", "group": "SiH₃", "length_ang": 2.391, "bond_order": 0.98, "charge": 0.46, "angle_from_the_leaving_atom": 113}]}, {"point": "saddle 1", "what": "Between the two ends of its descents, Ge2–O7 forms, Si5–O7 forms, Ge2–Si5 breaks, O6–O7 breaks and H25 moves from O7 to O10.", "unstable_mode_per_cm": "584i", "that_mode_mostly_changes": ["O6–O7", "Si5–O7", "Ge2–O7"], "free_energy_at_25_C_kJ_per_mol": {"ωB97M-V": 137.1, "PBE0-D3(BJ)": 121.1, "r²SCAN-D4": 86.2, "LC-ωPBE-D3(BJ)": 160.4, "ωB97M-V in C-PCM": 139.1}, "energy_without_thermal_terms_by_ωB97M-V_kJ_per_mol": 83.9, "centre": "Ge2", "centre's_charge": -0.26, "centre's_neighbours": [{"atoms": "Ge2–Si5", "group": "SiH₃(O), which leaves", "length_ang": 2.5, "bond_order": 0.76, "charge": 0.56}, {"atoms": "Ge2–Si1", "group": "SiH₃", "length_ang": 2.394, "bond_order": 0.97, "charge": 0.46, "angle_from_the_leaving_atom": 105}, {"atoms": "Ge2–Si3", "group": "SiH₃", "length_ang": 2.387, "bond_order": 0.97, "charge": 0.47, "angle_from_the_leaving_atom": 124}, {"atoms": "Ge2–Si4", "group": "SiH₃", "length_ang": 2.406, "bond_order": 0.96, "charge": 0.46, "angle_from_the_leaving_atom": 95}, {"atoms": "Ge2–O7", "group": "OH(O)(Si)", "length_ang": 2.653, "bond_order": 0.16, "charge": -0.38, "hydrogen_bonds_accepted": 0, "angle_from_the_leaving_atom": 50}], "other_changing_bonds": [{"atoms": "Si5–O7", "length_ang": 2.169, "bond_order": 0.25}, {"atoms": "O6–O7", "length_ang": 1.68, "bond_order": 0.73}, {"atoms": "O7–H25", "length_ang": 1.043, "bond_order": 0.64}, {"atoms": "O10–H25", "length_ang": 1.529, "bond_order": 0.2}]}, {"point": "the products' complex", "molecules": "GeSi₃H₉Cl + SiH₄O + 4 H₂O", "free_energy_at_25_C_kJ_per_mol": {"ωB97M-V": -413.6, "PBE0-D3(BJ)": -384.5, "r²SCAN-D4": -390.9, "LC-ωPBE-D3(BJ)": -404.2, "ωB97M-V in C-PCM": -418.0}, "energy_without_thermal_terms_by_ωB97M-V_kJ_per_mol": -465.0, "centre": "Ge2", "centre's_charge": 0.11, "centre's_neighbours": [{"atoms": "Ge2–Si5", "group": "SiH₃(O), which leaves", "length_ang": 3.958, "bond_order": 0, "charge": 1.0}, {"atoms": "Ge2–Si1", "group": "SiH₃", "length_ang": 2.396, "bond_order": 0.97, "charge": 0.47}, {"atoms": "Ge2–Si3", "group": "SiH₃", "length_ang": 2.395, "bond_order": 0.97, "charge": 0.47}, {"atoms": "Ge2–Si4", "group": "SiH₃", "length_ang": 2.396, "bond_order": 0.97, "charge": 0.47}, {"atoms": "Ge2–Cl8", "group": "Cl", "length_ang": 2.316, "bond_order": 0.71, "charge": -0.45, "hydrogen_bonds_accepted": 0}]}], "barrier": {"at_25_C_kJ_per_mol": {"ωB97M-V": 137.1, "PBE0-D3(BJ)": 121.1, "r²SCAN-D4": 86.2, "LC-ωPBE-D3(BJ)": 160.4, "ωB97M-V in C-PCM": 139.1}, "range_over_the_methods_kJ_per_mol": 74.2, "that_range_as_percent_of_ωB97M-V's_barrier": 54, "by_ωB97M-V_it_runs": "from the separate reactants to saddle 1", "its_parts_by_ωB97M-V_kJ_per_mol": {"energy_in_a_vacuum": 63.9, "the_continuum": 20.0, "zero_point_energy": -1.2, "thermal_enthalpy": 0.7, "minus_T_times_entropy": 53.7}, "the_same_rise_by_the_structures'_B3LYP-D4_kJ_per_mol": 117.4}, "rates": [{"celsius": 25, "barrier_by_ωB97M-V_kJ_per_mol": 137.1, "log10_of_the_rate_per_second_with_1_mol_per_L_of_etchant_with_its_parts_together": {"ωB97M-V": -11.2, "PBE0-D3(BJ)": -8.4, "r²SCAN-D4": -2.3, "LC-ωPBE-D3(BJ)": -15.3, "ωB97M-V in C-PCM": -11.6}}, {"celsius": 80, "barrier_by_ωB97M-V_kJ_per_mol": 147.2, "log10_of_the_rate_per_second_with_1_mol_per_L_of_etchant_with_its_parts_together": {"ωB97M-V": -8.9, "PBE0-D3(BJ)": -6.5, "r²SCAN-D4": -1.4, "LC-ωPBE-D3(BJ)": -12.3, "ωB97M-V in C-PCM": -9.2}}], "net_reaction": {"about": "That bond's reaction with the neutral reagent, between separate molecules in the continuum with no explicit water, each at 1 mol/L but for water, which is pure. The path's own products may differ from these, as by taking up water. Against eight measured equilibria, ωB97M-V's net reactions are 28 kJ/mol (109%) too favourable for the four in which HF replaces a borate's OH, and 6 (47%) off on average for the rest.", "smiles": "OO + [SiH3][Ge]([SiH3])([SiH3])[SiH3] >> O + [SiH3][O][Ge]([SiH3])([SiH3])[SiH3]", "free_energy_at_25_C_kJ_per_mol": {"ωB97M-V": -399.5, "PBE0-D3(BJ)": -378.0, "r²SCAN-D4": -389.4, "LC-ωPBE-D3(BJ)": -391.3, "CCSD(T)": -404.0, "ωB97M-V in C-PCM": -398.9}, "energy_without_thermal_terms_by_ωB97M-V_kJ_per_mol": -412.7}, "other_saddles_or_held_points": {"about": "These are the structures' own B3LYP-D4 energies, with no thermal terms, above the reactants' complex. None is on the paths above.", "list": [{"between": ["the reactants' complex", "the products' complex"], "is_a_saddle": true, "energy_kJ_per_mol": 86.3, "changing_bonds_ang": ["Ge–Si 2.53", "Ge–O 2.65", "Si–O 1.83", "O–O 1.64", "O–H 1.51", "O–H 1.42", "O–H 1.04", "O–H 1.07"]}]}, "starts_in_the_search": 14151, "series": ["Ge–SiH₃, with H or SiH₃ on the centre, in which what changes is the number of SiH₃ groups on the centre", "Ge–SiH₃, with OH or SiH₃ on the centre, in which what changes is the number of SiH₃ groups on the centre", "Ge–SiH₃, with F or SiH₃ on the centre, in which what changes is the number of SiH₃ groups on the centre", "Ge–SiH₃, with SiH₃ or OSiH₃ on the centre, in which what changes is the number of OSiH₃ groups on the centre", "Ge(SiH₃)₃–SiH₃ with each etchant"], "structures_ang": {"the separate cluster": ["Si 1.268 1.819 0.888", "Ge 0.002 -0.004 -0.002", "Si 0.537 -2.006 1.189", "Si -2.330 0.462 0.237", "Si 0.527 -0.278 -2.317", "H 2.724 1.554 0.752", "H 0.945 3.075 0.163", "H 0.954 2.010 2.329", "H 1.985 -2.316 1.057", "H 0.217 -1.847 2.632", "H -0.244 -3.152 0.654", "H -2.687 1.705 -0.496", "H -3.142 -0.658 -0.306", "H -2.676 0.644 1.672", "H -0.240 -1.415 -2.892", "H 1.978 -0.551 -2.487", "H 0.184 0.956 -3.072"], "the reactants' complex": ["Si -1.461 -2.407 -0.006", "Ge -2.197 -0.143 0.289", "Si -4.589 -0.157 0.299", "Si -1.486 1.203 -1.556", "Si -1.471 0.730 2.391", "O 1.220 1.869 0.480", "O 1.952 2.562 -0.540", "Cl 4.486 1.013 -1.396", "O 1.556 -0.753 0.283", "O 2.196 -0.992 -2.172", "O 3.965 -0.782 1.116", "H -0.745 -2.896 1.200", "H -0.561 -2.522 -1.181", "H -2.637 -3.290 -0.235", "H -5.100 -0.996 1.415", "H -5.132 1.218 0.462", "H -5.105 -0.714 -0.980", "H -0.127 0.825 -2.011", "H -1.499 2.645 -1.199", "H -2.426 0.997 -2.691", "H -1.749 2.188 2.467", "H -0.018 0.510 2.607", "H -2.212 0.053 3.489", "H 1.599 2.211 1.311", "H 2.740 1.978 -0.725", "H 4.420 -1.637 1.058", "H 1.709 -0.904 -0.728", "H 1.359 0.228 0.374", "H 1.550 -0.571 -2.762", "H 2.955 -0.360 -2.123", "H 4.315 -0.244 0.364", "H 2.494 -0.863 0.700"], "saddle 1": ["Si -1.356 3.035 -0.835", "Ge -0.481 0.977 -1.692", "Si -2.008 -0.851 -1.542", "Si 0.099 1.239 -4.012", "Si 1.884 0.906 -0.884", "O 1.243 -2.039 0.847", "O 0.711 -0.699 -0.016", "Cl -0.466 -1.335 4.476", "O 2.263 -1.105 2.977", "O -0.613 0.405 1.894", "O -0.857 -3.026 1.877", "H -1.813 2.871 0.567", "H -0.299 4.078 -0.884", "H -2.505 3.471 -1.671", "H -2.407 -1.117 -0.138", "H -3.228 -0.547 -2.337", "H -1.364 -2.064 -2.107", "H 0.720 2.570 -4.232", "H 1.060 0.182 -4.417", "H -1.126 1.125 -4.846", "H 2.235 2.145 -1.665", "H 2.715 -0.162 -1.480", "H 2.251 1.262 0.505", "H 0.354 -2.453 1.201", "H 0.177 -0.253 0.761", "H 1.491 -1.186 3.592", "H 1.713 -1.635 1.685", "H 2.948 -1.688 3.342", "H -0.576 -0.103 2.741", "H -0.249 1.279 2.103", "H -0.846 -2.565 2.753", "H -1.666 -2.716 1.438"], "the products' complex": ["Si -3.246 0.996 -0.116", "Ge -1.444 0.531 -1.626", "Si -0.044 2.323 -2.379", "Si -0.579 -1.703 -1.697", "Si 0.109 2.271 1.573", "O 2.334 0.044 -0.697", "O 0.137 0.815 0.775", "Cl -2.729 0.378 -3.546", "O 1.206 -3.088 2.171", "O 3.216 -2.224 0.542", "O -0.800 -1.281 2.011", "H -3.885 2.271 -0.529", "H -4.231 -0.108 -0.242", "H -2.801 1.100 1.294", "H -0.922 3.447 -2.791", "H 0.899 2.795 -1.338", "H 0.720 1.841 -3.556", "H 0.288 -2.031 -0.547", "H -1.744 -2.624 -1.722", "H 0.183 -1.849 -2.963", "H -0.303 2.060 2.981", "H -0.850 3.185 0.905", "H 1.463 2.871 1.520", "H 1.575 0.354 -0.149", "H -0.211 0.005 1.270", "H -0.080 -1.963 2.090", "H 2.960 0.783 -0.701", "H 0.937 -3.952 1.824", "H 4.016 -2.006 1.043", "H 2.947 -1.378 0.100", "H 1.942 -2.789 1.577", "H -1.065 -1.075 2.920"]}, "run_times": ["search by a learned potential (OrbMol-v2) plus a model of solvation, 3 runs (32 atoms): 288 to 648 s each on 32 vCPUs (AMD EPYC).", "convergence of saddles, with the descents to their ends, by B3LYP-D4 in C-PCM water, in PySCF, 4 runs (32 atoms): 715 to 1,759 s each on 16 vCPUs (AMD EPYC, Intel Xeon).", "relaxation of the lowest candidates by B3LYP-D4 in C-PCM water, in PySCF, 4 runs (32 atoms): 189 to 4,534 s each on 16 vCPUs (AMD EPYC, Intel Xeon).", "vibrations by B3LYP-D4 in C-PCM water, in PySCF, 4 runs (32 atoms): 841 to 1,415 s each on 32 vCPUs (AMD EPYC).", "def2-TZVPD single points in PySCF, in four functionals in SMD water, and in ωB97M-V also in C-PCM and a vacuum, 6 runs (32 atoms): 1,097 to 1,492 s each on 8 vCPUs (AMD EPYC, Intel Xeon).", "search by a learned potential (OrbMol-v2) plus a model of solvation, 5 runs (15 to 18 atoms): 31 to 351 s each on 16 vCPUs (AMD EPYC, Intel Xeon).", "relaxation of the lowest candidates by B3LYP-D4 in C-PCM water, in PySCF, 2 runs (17 to 18 atoms): 111 to 152 s each on 8 vCPUs (AMD EPYC).", "vibrations by B3LYP-D4 in C-PCM water, in PySCF, 2 runs (17 to 18 atoms): 286 to 336 s each on 16 vCPUs (AMD EPYC).", "relaxation of the lowest candidates by B3LYP-D4 in C-PCM water, in PySCF, 4 runs (3 to 15 atoms): 17 to 277 s each on 4 vCPUs (AMD EPYC, Intel Xeon).", "vibrations by B3LYP-D4 in C-PCM water, in PySCF, 4 runs (3 to 15 atoms): 7 to 371 s each on 4 vCPUs (AMD EPYC, Intel Xeon).", "def2-TZVPD single points in PySCF, in four functionals in SMD water, and in ωB97M-V also in C-PCM and a vacuum, 6 runs (3 to 18 atoms): 18 to 283 s each on 4 vCPUs (AMD EPYC, Intel Xeon).", "search by a learned potential (OrbMol-v2) plus a model of solvation, 2 runs (3 to 4 atoms): 10 to 60 s each on 4 vCPUs (AMD EPYC)."]}